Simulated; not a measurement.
{"series": "CH3CCHCCH2* → CH2CCHCCH2* + H* on RuAl(100)", "what_changes": "the layer that covers the face", "about": "These values are gathered from the members' own records, and the series may have further members that aren't given here. A pair of members is compared in the methods that have both. The methods disagree on it if two put it in opposite orders, each by more than any stated margin, and it's otherwise too close to tell if one is within that margin. Signs are counted likewise. A percentage is null where the mean size is within the margin. Agreement between methods doesn't show that they're right.", "quantities": [{"quantity": "the top above the reactants, in eV", "methods_and_checks": ["Plane-wave PAW DFT. rev-vdW-DF2 made the structures and vibrations, from starts that learned potentials proposed, and r²SCAN+rVV10, optB88-vdW and RPBE are single points on those structures. optB88-vdW is close kin to rev-vdW-DF2, so their agreement shows little. RPBE has no dispersion, so it binds large fragments too weakly, to the slab and to each other. A star marks what is adsorbed. Energies are electronic, with no zero-point energy unless they say so. PET-MAD ran with D3 dispersion. A covered cell keeps its whole layer, and no barrier to getting through that is counted. Against 15 barriers of small molecules on Ru, Rh, Ir and NiAl, derived from measurements (three are those of functionals that match molecular beams, one of them RPBE), the mean absolute error was 0.41 eV (46% of the mean size) in rev-vdW-DF2, 0.50 (55%) in r²SCAN+rVV10, 0.35 (39%) in optB88-vdW and 0.16 (18%) in RPBE. On average rev-vdW-DF2 put the 7 from the gas 0.56 eV (77%) too low, the 5 splittings on the surface 0.29 eV (31%) too low and the 3 recombinations 0.28 eV (22%) too high. In rev-vdW-DF2, 29 differences between them of over 0.2 eV (0.87 on average) were 58% off, and 86% had the right sign. So rev-vdW-DF2 missed our pass mark (0.2 eV and 25%, with differences under 50% off and 85% right in sign). RPBE met it. Trends between faces are barely tested. No measured case had a halogen, a precursor or a large ligand, or was on Mo or a silicide. That check is of clean faces. Among spectators only two values were checked, water's binding among O on Ru and CO's barrier to burning among O on Rh (with 0.44 of a layer, against the measured 0.5), and the mean absolute error was 0.18 eV (20% of the mean size) in rev-vdW-DF2, 0.33 (37%) in r²SCAN+rVV10, 0.18 (21%) in optB88-vdW and 0.27 (30%) in RPBE. These are too few for a pass."], "members": [{"member": "none", "rev-vdW-DF2": 1.36, "r²SCAN+rVV10": 1.55, "optB88-vdW": 1.38, "RPBE": 1.59}, {"member": "Al*, 8 in the cell, or 7.4 a nm²", "rev-vdW-DF2": 1.27, "r²SCAN+rVV10": 1.16, "optB88-vdW": 1.35, "RPBE": 1.56}], "agreement": {"margin": 0.05, "all methods but RPBE": {"on_each_member's_sign": {"agree": 2, "disagree": 0}, "on_each_pair's_order": {"agree": 0, "disagree": 0, "too_close_to_tell": 1}}, "all methods": {"on_each_member's_sign": {"agree": 2, "disagree": 0}, "on_each_pair's_order": {"agree": 0, "disagree": 0, "too_close_to_tell": 1}}, "r²SCAN+rVV10 against rev-vdW-DF2": {"on_each_member's_sign": {"agree": 2, "disagree": 0}, "on_each_pair's_order": {"agree": 1, "disagree": 0}, "mean_difference": 0.04, "mean_absolute_difference_as_percent_of_the_mean_size": 11.4, "mean_absolute_difference_in_changes_between_members_as_percent_of_their_mean_size": 333.3}, "optB88-vdW against rev-vdW-DF2": {"on_each_member's_sign": {"agree": 2, "disagree": 0}, "on_each_pair's_order": {"agree": 0, "disagree": 0, "too_close_to_tell": 1}, "mean_difference": 0.05, "mean_absolute_difference_as_percent_of_the_mean_size": 3.8, "mean_absolute_difference_in_changes_between_members_as_percent_of_their_mean_size": 66.7}, "RPBE against rev-vdW-DF2": {"on_each_member's_sign": {"agree": 2, "disagree": 0}, "on_each_pair's_order": {"agree": 0, "disagree": 0, "too_close_to_tell": 1}, "mean_difference": 0.26, "mean_absolute_difference_as_percent_of_the_mean_size": 19.8, "mean_absolute_difference_in_changes_between_members_as_percent_of_their_mean_size": 66.7}}}]}